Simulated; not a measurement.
{"formula": "Sr3OsN3", "space_group": "Cmcm", "property": "magnetic ground state among collinear orders", "method": {"name": "r²SCAN", "program": "dft", "known_error": "On metals with no moment on V to Ni or in an f shell in our tests, it told rightly whether a magnet has a net moment or is an antiferromagnet in 4 of 7, gave moments to 7 of 18 that have no magnetic order, and made weak magnets' moments several times too large. Its competing phases and elements may have used any of our builds. Put on one zero, their energies agreed within 0.13 meV per atom in nine of ten, but about one magnetic run in fifty ended in another state."}, "notes": ["The moments are spins alone, and a site's is that within a sphere whose radius is about 0.4 of its atom's shortest bond.", "A label such as N2 counts that element's sites, in the structure's order.", "The values with spin–orbit coupling rest on a further run, with no atom moved and the spins started along c. All the others leave it out.", "r²SCAN can give a metal moments that are too large, or that the real one lacks, and can choose the wrong order."], "caution": "Some of these results are doubtful; see the notes after them.", "values": {"magnetic_order": "antiferromagnetic", "kind_of_order_is_decided_in_this_method": true, "net_moment_μB_per_formula_unit": 0.0, "site_moments_μB": {"Os": [0.28, -0.28], "N2": [0.12, -0.12]}, "with_spin_orbit": {"sizes_of_spin_moments_μB": {"Os": 0.27}}, "without_it_on_the_same_k_points": {"sizes_of_spin_moments_μB": {"Os": 0.28}}, "list_of_orders": [{"order": "the ground state's order (spins opposed in all of the Os–Os pairs at 5.01 Å, all at 5.31 Å and none at 6.98 Å)", "energy_meV_per_magnetic_atom": -31}, {"order": "spins opposed in all of the Os–Os pairs at 5.01 Å, half at 5.31 Å and half at 6.98 Å", "energy_meV_per_magnetic_atom": -24}, {"order": "spins opposed in half of the Os–Os pairs at 5.01 Å, half at 5.31 Å and half at 6.98 Å", "energy_meV_per_magnetic_atom": -16.5}, {"order": "spins opposed in half of the Os–Os pairs at 5.01 Å, half at 5.31 Å and none at 6.98 Å", "energy_meV_per_magnetic_atom": -15.0}, {"order": "parallel spins", "energy_meV_per_magnetic_atom": 0}]}, "structure": {"cell": {"a": 8.854, "b": 10.79, "c": 5.38}, "sites": [["Sr", "4c", 0, 0.1073, 0.25], ["Sr", "8g", 0.2074, 0.3821, 0.25], ["Os", "4c", 0, 0.695, 0.25], ["N", "4c", 0, 0.8743, 0.25], ["N", "8g", 0.1952, 0.6281, 0.25]], "relaxed_in": "r²SCAN", "starting_structure": "a calculated one from the Alexandria database"}, "ground_state": {"method": "r²SCAN", "program": "dft", "energy_above_hull_meV_per_atom": 10}, "notes_on_the_results": {"notes": ["By their coarse meshes of k-points, the list's energies can be several meV off.", "The crystal lies 10 meV per atom above another structure of this formula, one from the Materials Project in space group P6_3/m.", "Spins are opposed in all of the Os–Os pairs at 5.00 Å and in all at 5.31 Å. The spins form alternating (001) layers, 2.7 Å apart.", "This is the lowest state found from ten collinear starts. The list's distances and energies, per Os, are from rougher runs with fewer k-points, on the structure relaxed from parallel spins. With the two compared states relaxed and with the full k-points, this state lies 32 meV per Os below parallel spins. The list leaves out further states, from −12.6 up.", "The ground state's bands, in r²SCAN, touch or overlap only slightly, and that functional can close a real gap."]}}